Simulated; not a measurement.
{"formula": "AuTc(PO4)2", "space_group": "P-1", "property": "magnetic ground state among collinear orders", "method": {"name": "r²SCAN", "program": "dft", "known_error": "On insulators without a U in our tests, it told rightly whether a magnet has a net moment or is an antiferromagnet in 124 of 135, missed measured ordered moments by 0.4 μB on average, and gave an order to 9 of 22 that really have none. Its competing phases and elements may have used any of our builds. Put on one zero, their energies agreed within 0.13 meV per atom in nine of ten, but about one magnetic run in fifty ended in another state."}, "notes": ["The moments are spins alone, and a site's is that within a sphere whose radius is about 0.4 of its atom's shortest bond. That holds only a third to three quarters of a 4d or 5d ion's spin.", "A label such as O1 counts that element's sites, in the structure's order.", "The values with spin–orbit coupling rest on a further run, with no atom moved and the spins started along c. All the others leave it out."], "caution": "Some of these results are doubtful; see the notes after them.", "structure": {"cell": {"a": 4.725, "b": 5.059, "c": 7.386, "alpha": 79.5, "beta": 86.43, "gamma": 63.82}, "sites": [["Au", "1a", 0, 0, 0], ["Tc", "1b", 0, 0, 0.5], ["P", "2i", 0.3545, 0.3052, 0.715], ["O", "2i", 0.2223, 0.2181, 0.565], ["O", "2i", 0.2246, 0.2598, 0.9048], ["O", "2i", 0.2768, 0.8931, 0.2784], ["O", "2i", 0.2997, 0.6329, 0.6619]], "relaxed_in": "r²SCAN", "starting_structure": "a calculated one from the Alexandria database"}, "values": {"magnetic_order": "ferrimagnetic", "kind_of_order_is_decided_in_this_method": true, "net_moment_μB_per_formula_unit": 2.0, "magnetisation_T": 0.15, "site_moments_μB": {"Au": -0.42, "Tc": 1.61, "O1": 0.06, "O4": 0.05, "O3": -0.06}, "with_spin_orbit": {"sizes_of_spin_moments_μB": {"Au": 0.4, "Tc": 1.61}, "net_spin_moment_μB_per_formula_unit": 2.04}, "without_it_on_the_same_k_points": {"sizes_of_spin_moments_μB": {"Au": 0.42, "Tc": 1.61}, "net_spin_moment_μB_per_formula_unit": 2.0}, "list_of_orders_from_another_structure_or_filling": [{"order": "parallel spins on Tc with Au opposed (0.3 μB on Au)", "energy_meV_per_magnetic_atom": 0}, {"order": "spins opposed in all of the Tc–Tc pairs at 4.89 Å, none at 5.24 Å and none at 7.43 Å (0.3 μB on Au)", "energy_meV_per_magnetic_atom": 6.9}, {"order": "spins opposed in half of the Tc–Tc pairs at 4.89 Å, all at 5.24 Å and none at 7.43 Å (0.3 μB on Au)", "energy_meV_per_magnetic_atom": 7.0}, {"order": "spins opposed in half of the Tc–Tc pairs at 4.89 Å, none at 5.24 Å and none at 7.43 Å (0.3 μB on Au)", "energy_meV_per_magnetic_atom": 7.6}]}, "ground_state": {"method": "r²SCAN", "program": "dft", "energy_above_hull_meV_per_atom": 62}, "notes_on_the_results": {"notes": ["By their coarse meshes of k-points, the list's energies can be several meV off.", "The runs in the list of orders had another structure, spin state or filling of the orbitals than the ground state, so their energies don't measure the coupling of its spins.", "The crystal's relaxation began in space group C2/m with 12 atoms in the primitive cell, and didn't keep that symmetry.", "This is the lowest state found from 17 collinear starts. The list's distances and energies, per Tc, are from rougher runs with fewer k-points, on the structure to which parallel spins first relaxed. With the two compared states relaxed and with the full k-points, the best other state whose large spins aren't parallel (spins opposed in half of the pairs at 4.89 Å, all at 5.24 Å and none at 7.43 Å) lies 11.3 meV per Tc higher. The list leaves out further states, from +68 up.", "Parallel spins gain 186 meV per Tc by a distortion that changes the crystal's symmetry, to which an opposed order led, and the comparison allows for that.", "Without a U, the gap in r²SCAN of a compound with moments on an open d shell can be several times too narrow."]}}